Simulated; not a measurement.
{"formula": "ScIr2O6", "space_group": "P-31m", "property": "magnetocrystalline anisotropy and orbital moments", "method": {"name": "r²SCAN with spin–orbit coupling, by second variation with a local stand-in for r²SCAN's exchange–correlation kernel in the spins' response", "program": "dft", "known_error": "On 20 ferromagnetic metals in our tests, given their measured structures and orders, it had the measured easy direction for 15 and the anisotropy constant within a factor of two for 10, but another order can reverse its sign."}, "notes": ["These values belong to the calculated collinear order, which may well not be the real one, and another order would have others.", "The finest k-mesh has 2,048 points, with 118 empty bands and a smearing of 0.1 eV.", "The remaining notes are on the crystal's structure and ground state.", "Without a U, r²SCAN can turn an insulating oxide or halide with moments into a metal.", "The magnetic orders were compared without spin–orbit coupling, which is strong on Ir, and can change which is lowest.", "r²SCAN can give a metal moments that are too large, or that the real one lacks, and can choose the wrong order."], "caution": "The crystal's structure or ground state is in some doubt; see the notes after the results.", "values": {"anisotropy_constant_MJ_per_m3": null}, "structure": {"cell": {"a": 5.08, "c": 4.562}, "sites": [["Sc", "1a", 0, 0, 0], ["Ir", "2d", "1/3", "2/3", 0.5], ["O", "6k", 0.3447, 0, 0.2642]], "relaxed_in": "r²SCAN", "starting_structure": "a calculated one from the Alexandria database"}, "ground_state": {"method": "r²SCAN", "program": "dft", "energy_above_hull_meV_per_atom": 110, "magnetic_order": "antiferromagnetic"}, "notes_on_the_results": {"notes": ["None of the figures below is given as a value, since it is an oxide or a halide that comes out as a metal, which is often false and then spoils the anisotropy.", "Spin–orbit coupling is added to the collinear state by second variation. In r²SCAN the spin moments within atomic spheres are Ir ±0.62, O ±0.15 μB.", "The spins come out lying in the plane at right angles to c. Along c they cost 18.62 meV per magnetic atom more, so K = −58.51 MJ/m³, to within about 0.67 from the k-points and their smearing.", "Orbital moments within atomic spheres, in second variation, with the spins along c and then along [1 −1 0], and positive where parallel to the atom's spin: Ir 0.141 and 0.202; O 0.019 and 0.024 μB.", "In the calculated order, spins are parallel out to 2.93 Å, and opposed in all of the Ir–Ir pairs at 4.56 Å and in none at 5.08 Å. The real crystal's pattern can be another.", "The remaining notes are on the crystal's structure and ground state.", "The Ir ions lie on a symmetry axis and, by a rough count from the net moment, may have their d level partly filled. Uniform strains that split it led to no clearly lower state, but no run started from a Jahn–Teller distortion that alternates from ion to ion. So r²SCAN could have missed a gap that needs such a distortion, or an order of the orbitals or charges."]}, "run_times": {"this_property": ["r²SCAN single point with force-theorem magnetic anisotropy, 2 runs (18 atoms, 256 k-points, spin-polarised): 33 s and 2.0 min (2,048-point k-mesh for the non-self-consistent bands) on 16 vCPUs (AMD EPYC).", "pymatgen, Ewald sums of magnetic dipoles: 1 s on 4 vCPUs (Intel Xeon).", "Together these used 41 vCPU-minutes."]}}